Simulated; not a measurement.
{"formula": "Sc2CoAuGa4", "space_group": "Amm2", "property": "electric field gradients and quadrupole couplings", "method": {"name": "r²SCAN", "program": "dft", "known_error": "These runs use's own PAW data, which differ from the ground state's."}, "notes": ["The gradients are for atoms at rest. Vzz is the tensor's principal value of largest size. A coupling is the size of eQVzz/h, for the isotope's tabulated quadrupole moment Q (Stone, IAEA, INDC(NDS)-0833, 2021). A site's number counts its element's sites in the structure's order.", "Spin–orbit coupling is left out, which can move the gradients at and beside Au. In our tests it moved some heavy elements' by next to nothing, and Bi's in Bi₂Se₃ by over half.", "The remaining notes are on the crystal's structure and ground state.", "r²SCAN puts the magnetic metals Cr, Fe and Co too low in energy beside many of their compounds, so one that has been made can seem unstable, most of all where that element is among its competing phases."], "caution": "Some of these results are doubtful; see the notes after them.", "values": {"sites": {"Sc1": {"Vzz_1e21_V_per_m2": -3.11, "asymmetry": 0.94, "isotope": "45Sc", "quadrupole_coupling_size_MHz": 16.5, "highest_NQR_line_MHz": 3.21}, "Sc2": {"Vzz_1e21_V_per_m2": -1.85, "asymmetry": 0.45, "isotope": "45Sc", "quadrupole_coupling_size_MHz": 9.81, "highest_NQR_line_MHz": 2.06}, "Co": {"Vzz_1e21_V_per_m2": 3.21, "asymmetry": 0.33, "isotope": "59Co", "quadrupole_coupling_size_MHz": 32.6, "highest_NQR_line_MHz": 6.91}, "Au": {"Vzz_1e21_V_per_m2": 15.8, "asymmetry": 0.45, "Vzz_axis": "along a", "isotope": "197Au", "quadrupole_coupling_size_MHz": 209, "highest_NQR_line_MHz": 108}, "Ga1": {"Vzz_1e21_V_per_m2": 6.51, "asymmetry": 0.55, "isotope": "69Ga", "quadrupole_coupling_size_MHz": 26.9, "highest_NQR_line_MHz": 14.1}, "Ga2": {"Vzz_1e21_V_per_m2": -3.03, "asymmetry": 0.81, "isotope": "69Ga", "quadrupole_coupling_size_MHz": 12.5, "highest_NQR_line_MHz": 6.91}}}, "structure": {"cell": {"a": 6.562, "b": 4.14, "c": 9.689}, "sites": [["Sc", "2a", 0, 0, 0], ["Sc", "2b", 0.5, 0, 0.1565], ["Co", "2a", 0, 0, 0.2765], ["Au", "2b", 0.5, 0, 0.869], ["Ga", "4c", 0.1889, 0, 0.7042], ["Ga", "4c", 0.2826, 0, 0.4387]], "relaxed_in": "r²SCAN", "starting_structure": "a calculated one from the Open Quantum Materials Database"}, "ground_state": {"method": "r²SCAN", "program": "dft", "energy_above_hull_meV_per_atom": 50, "magnetic_order": "none"}, "notes_on_the_results": {"notes": ["By Löwdin's projections in the DFT code, Au's d orbitals hold 9.48 electrons, and dxy + dx²−y² − (dxz + dyz)/2 − dz² is +0.01, with z along the axis of Vzz. These counts move charge from anions to cations, so they compare only between sites with like neighbours, and to about 0.03 electron. A positive imbalance makes Vzz more positive, but uneven p orbitals, which aren't counted, often outweigh it.", "The gradient at Au is less sure than the known error says. Those of linear gold(I) were 11 to 38% too small, and those of square-planar gold(III) up to 1.9 mm/s off, most of all where the measured one is near zero.", "At Sc1, Sc2, Co, Ga1 and Ga2, a coarser mesh of k-points may change the gradient by up to a quarter, or by 0.04 × 10²¹ V/m² where it is small.", "Where the asymmetry is near 1, Vzz's sign and axis say little."]}, "run_times": {"this_property": ["r²SCAN single point with electric field gradients (8 atoms, 3,240 k-points): 2.3 min on 4 vCPUs (Intel Xeon).", "r²SCAN single point with electric field gradients on a coarser k-mesh as a check (8 atoms, 1,350 k-points): 46 s on 4 vCPUs (Intel Xeon).", "r²SCAN single point (8 atoms, 750 k-points): 65 s on 4 vCPUs (AMD EPYC).", "Together these used 17 vCPU-minutes."]}}